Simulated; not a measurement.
{"property": "core-level binding energies and their shifts (XPS)", "surface": "α-cristobalite SiO₂(101) with 4.9 single silanols per nm²", "species": "HNEt2 (diethylamine), after a reaction on the surface. It has become C4H12N (with H from the slab, with no bond to the surface). Within the slab 1 O–H bond opened.", "structure_from": "r²SCAN+rVV10 in our DFT code relaxed it, after a search with a learned potential. That search was for the whole adsorbate and met this product on the way, so other products may lie lower, and the barrier to it wasn't calculated. In that functional it lies at -1.07 eV from the clean slab and the free adsorbate.", "series": ["Core levels of the products of the adsorption of the secondary amines on α-cristobalite SiO₂(101) with 4.9 single silanols per nm², changing the alkyl groups", "Core levels of the products of the adsorption of HNEt2 on hydroxylated crystalline oxides, changing the oxide", "Core levels of the products of the adsorption of HNEt2 on hydroxylated SiO₂, changing its form and face", "Core levels of the products of the adsorption of HNEt2 on the metals, nitrides and oxides that meet in selective deposition, changing the surface"], "slab": "The slab was cut from the bulk crystal, with two sheets of tetrahedra. Its lowest layers are held at the bulk's places, and their cut bonds are capped with H. Its top was annealed with the learned potential PET-MAD-S 1.6, and r²SCAN+rVV10 then chose among several forms. Here its cell has 64 O, 32 Si, 27 H, 4 C and N in all, on 1.63 nm², which makes 0.61 of the added species per nm².", "definition": "A binding energy is the energy that takes one electron out of that atom's core shell, with the other electrons relaxed and the nuclei held, as in the main line of an X-ray photoelectron spectrum (XPS). It counts from the clean face's vacuum level, with the substrate's own lines held where they are on the clean face, as spectra are aligned in practice. A measured spectrum counts from the sample's Fermi level, and so lies several eV lower, so it's the distances between the lines here, the substrate's included, that compare with one. A shift is this line less the other, so that a positive one is a higher binding energy. Its initial-state part is the change in the depth of the shell's Kohn–Sham level without a hole, and its final-state part is the rest, which is negative where the hole is better screened. Satellites, multiplets and vibrations are left out.", "method": "Plane-wave PAW DFT in VASP 6.6.1, in r²SCAN, HSE06 and PBEsol, all on that one structure, with a cutoff of 450 eV, real-space projectors, Gaussian smearing of 0.05 eV, the Γ point, and the Coulomb kernel cut off across the vacuum. The PAW files are O, Si_GW, H, C and N_GW. Each energy is the difference of two self-consistent total energies, with and without the hole (ΔSCF). The hole is spherical and has no spin, and the rest of the core is frozen. The runs have no spin. The electron leaves the slab. Our own classical correction turns the thin slab, with a hole in every cell, into a thick solid with one hole. It treats the hole as a charge in a layered dielectric (after Komsa and Pasquarello, Phys. Rev. Lett. 110, 095505, 2013), whose permittivity is the slab's own answer to a field in r²SCAN. With a hole the bands' fillings are held, with few or no empty bands, so VASP's warnings of too few bands and of their order are expected. The energy is minimised until a step gains under 3 meV, or for at most 16 steps (twice, if those still gain over 30), in PBEsol from the ground state's orbitals, and then in each other functional from the last one's. That aims at the state which grows out of the ground state, though where the hole pulls an empty level down, electrons can drift into it. Charges are Bader's, from critic2, and count the hole's own. They're only a rough guide to a shift, since a hole makes its atom's basin swell, and the border between two atoms of one element moves easily. So a species' gain of Bader electrons overstates what the hole draws from the slab, most of all where its atom is bonded to the surface. A bond here is a distance within about 0.4 Å of the sum of two covalent radii.", "scale": "The calculation gives only differences, so each functional is made to match one measured line of each element, which no shift depends on: N 1s at 405.52 eV in NH3 gas (as given by Jana and Herbert, 2023); C 1s at 290.84 eV in CH4 gas (as given by Wang and Chong, 2025); O 1s at 539.9 eV in H2O gas (as given by Ozaki et al., 2016); Si 2p3/2 at 107.1 eV in SiH4 gas (our estimate from the 107.3 eV that Ozaki et al., 2016 give for Si 2p, which we take for the doublet's centre).", "known_errors": "Our lab check was on OH, water and small molecules on oxides, half of them on TiO₂. r²SCAN missed 14 measured shifts between two lines of one element in one sample by 0.30 eV on average, or 11% of their mean size (HSE06 by 0.31 eV and PBEsol by 0.29 eV), and by 1.1 at most, and had the right sign in 14 of the 14 of 0.2 eV or more. It missed 4 distances between lines of unlike elements by 0.34 eV on average, or 0.16% (HSE06 by 0.26 eV and PBEsol by 0.53 eV), and by 0.5 at most. That met our own marks. It had no case like this one, with such a species on this sort of substrate, so these values' errors may be larger. On the molecules by which we chose the PAW files, r²SCAN's shifts differed on average from those of all-electron PySCF, whose whole core relaxes, by 0.04 eV for N (1%; 8 molecules; 0.02 eV in the final-state part alone), 0.05 eV for C (1%; 10 molecules; 0.03 eV in the final-state part alone), 0.03 eV for O (2%; 8 molecules; 0.05 eV in the final-state part alone) and 0.18 eV for Si (7%; 6 molecules; 0.11 eV in the final-state part alone). In tests on a few insulators and semiconductors, a line moved by 0.03 eV on average and 0.16 at most with the holes twice as far apart, at the same coverage (21 holes, in PBEsol); by 0.03 eV on average and 0.10 at most with a thicker slab (9 holes, in PBEsol); by 0.01 eV on average and 0.08 at most with a finer k-mesh (15 holes, in PBEsol); by 0.03 eV on average and 0.13 at most with a cutoff of 600 eV and exact projectors (9 holes, in r²SCAN). Between our thin slabs of one compound, the distance of the substrate's own lines from each other varies by up to about 0.4 eV (0.7 in SrTiO₃). No shift of a surface species from a free molecule was checked against measurements, and such a one also has the error of the face's vacuum level. The lines are for this coverage, and include the field of the species in the other cells. In three PBEsol tests outside metals, a quarter of the coverage moved a line by 0.14 to 0.37 eV, or 14 to 27% of the species' change to the vacuum level. A line also depends on its structure: bonds 0.02 Å shorter moved one molecule's Hf 4f by 0.22 eV.", "substrate": {"about": "Its own lines are of a hole on one atom near the clean slab's middle, which is only 4 Å under its outermost atoms, moved by their initial-state shifts to the mean of that element's atoms there.", "binding_energy_eV": {"Si 2p3/2": {"r²SCAN": 108.64, "HSE06": 108.69, "PBEsol": 108.4}, "O 1s": {"r²SCAN": 537.97, "HSE06": 537.95, "PBEsol": 537.94}}, "electronic_permittivity_in_the_slab's_middle_in_r²SCAN": 2.2, "change_of_the_vacuum_level_from_the_clean_face's_in_r²SCAN_eV": -0.79}, "lines": [{"line": "N 1s", "atom": "N1", "which_is": "N in C4H12N (which has no bond to the surface), bonded to 2 H and 2 C", "atoms_like_it_with_itself": 1, "bond_lengths_ang": {"H": [1.03, 1.12], "C": [1.48, 1.49]}, "hydrogen_bonds": ["donated to O, 1.45 Å from the H", "donated to O, 2.09 Å from the H"], "height_over_the_clean_face's_outermost_heavy_atom_ang": 1.3, "binding_energy_eV": {"r²SCAN": 406.73, "HSE06": 406.83, "PBEsol": 406.73}, "shifts": [{"from": "free HNEt2's N bonded to H and 2 C", "eV": {"r²SCAN": 2.29, "HSE06": 2.36, "PBEsol": 2.19}, "initial-state_part_in_r²SCAN_eV": 3.18, "final-state_part_in_r²SCAN_eV": -0.89}], "in_r²SCAN": {"bader_charge_without_and_with_the_hole_e": [-1.18, -1.2], "species'_gain_of_bader_electrons_with_the_hole": 0.14, "correction_for_the_hole's_images_already_included_eV": 2.22}}, {"line": "C 1s", "atom": "C2", "which_is": "C in C4H12N (which has no bond to the surface), bonded to 2 H, N and C", "atoms_like_it_with_itself": 2, "bond_lengths_ang": {"H": [1.09, 1.09], "N": [1.49], "C": [1.51]}, "height_over_the_clean_face's_outermost_heavy_atom_ang": 1.1, "binding_energy_eV": {"r²SCAN": 292.02, "HSE06": 292.08, "PBEsol": 291.98}, "shifts": [{"from": "free HNEt2's C bonded to 2 H, N and C", "eV": {"r²SCAN": 0.77, "HSE06": 0.81, "PBEsol": 0.69}, "initial-state_part_in_r²SCAN_eV": 1.53, "final-state_part_in_r²SCAN_eV": -0.76}], "in_r²SCAN": {"bader_charge_without_and_with_the_hole_e": [0.31, -0.78], "species'_gain_of_bader_electrons_with_the_hole": 0.08, "range_of_the_like_atoms'_initial-state_shifts_from_this_one_eV": [0.0, 0.22], "correction_for_the_hole's_images_already_included_eV": 2.21}}, {"line": "C 1s", "atom": "C3", "which_is": "C in C4H12N (which has no bond to the surface), bonded to 3 H and C", "atoms_like_it_with_itself": 2, "bond_lengths_ang": {"H": [1.09, 1.09, 1.09], "C": [1.51]}, "height_over_the_clean_face's_outermost_heavy_atom_ang": 1.7, "binding_energy_eV": {"r²SCAN": 290.92, "HSE06": 290.94, "PBEsol": 290.88}, "shifts": [{"from": "free HNEt2's C bonded to 3 H and C", "eV": {"r²SCAN": 0.37, "HSE06": 0.39, "PBEsol": 0.3}, "initial-state_part_in_r²SCAN_eV": 1.07, "final-state_part_in_r²SCAN_eV": -0.7}], "in_r²SCAN": {"bader_charge_without_and_with_the_hole_e": [-0.01, -1.12], "species'_gain_of_bader_electrons_with_the_hole": 0.06, "range_of_the_like_atoms'_initial-state_shifts_from_this_one_eV": [0.0, 0.12], "correction_for_the_hole's_images_already_included_eV": 2.24}}, {"line": "O 1s", "atom": "O4", "which_is": "surface O bonded to Si", "atoms_like_it_with_itself": 1, "bond_lengths_ang": {"Si": [1.58]}, "hydrogen_bonds": ["accepted from O, 2.12 Å from the H", "accepted from O, 2.21 Å from the H", "accepted from N, 1.45 Å from the H"], "height_over_the_clean_face's_outermost_heavy_atom_ang": 0.0, "binding_energy_eV": {"r²SCAN": 535.74, "HSE06": 535.67, "PBEsol": 535.86}, "shifts": [{"from": "the substrate's own line", "eV": {"r²SCAN": -2.24, "HSE06": -2.28, "PBEsol": -2.08}, "initial-state_part_in_r²SCAN_eV": -1.68, "final-state_part_in_r²SCAN_eV": -0.56}], "in_r²SCAN": {"bader_charge_without_and_with_the_hole_e": [-1.53, -0.85], "correction_for_the_hole's_images_already_included_eV": 2.06}}], "agreement_of_the_functionals": {"shifts_whose_sign_they_agree_on": 4, "shifts_whose_sign_they_disagree_on": 0, "their_mean_span": "0.14 eV, or 10% of the shifts' mean size"}, "clean_face's_top_atoms'_binding_energies_in_r²SCAN_eV": ["O bonded to H and Si, 0.3 Å deep: 538.52", "O bonded to 2 Si, 1.3 Å deep: 538.13", "O bonded to 2 Si, 1.9 Å deep: 538.04", "O bonded to 2 Si, 2.9 Å deep: 537.98"], "structure": {"about": "In Å, with z along the outward normal. The atoms with lines are numbered, and the rest of the species and the slab's nearest atoms follow.", "cell_ang": [[12.857, 0.0, 0.0], [-2.052, 12.692, 0.0], [0.0, 0.0, 22.0]], "atoms": ["N1 0.00 0.00 0.00", "C2 1.11 0.98 -0.19", "C3 0.79 2.34 0.41", "O4 -2.05 0.75 -1.36", "H -0.90 0.34 -0.58", "C -1.41 -1.36 1.48", "C -0.38 -0.26 1.41", "H -2.32 -1.08 0.94", "H -1.04 -2.29 1.05", "H -1.68 -1.55 2.52", "H -0.77 0.67 1.82", "H 0.53 -0.52 1.96", "H 0.30 -0.88 -0.42", "H 1.25 1.07 -1.26", "H 2.01 0.55 0.24", "H 1.56 3.05 0.07", "H -0.17 2.70 0.05", "H 0.80 2.33 1.50", "Si -1.80 1.59 -2.67", "O 1.77 -2.12 -1.24", "H -2.07 -1.35 -1.63", "H -4.25 0.70 -1.36", "O 0.63 -0.63 -3.07", "O -1.53 0.60 -3.95", "O -3.10 2.51 -3.05", "O -0.53 2.64 -2.61", "H 1.67 -3.08 -1.20", "O 1.99 2.88 -3.27", "O -1.82 -2.30 -1.67", "O 3.22 -0.45 -2.66", "Si 1.97 -1.47 -2.73", "O 3.79 3.93 -1.61", "O -5.20 0.72 -1.61", "Si 0.50 3.46 -3.54", "Si -0.53 -0.62 -4.22", "H 4.71 3.91 -1.31"]}, "run_times": ["the ground state of a slab in VASP, in PBEsol and then r²SCAN and then HSE06, with its answer to a field (128 atoms): 1,132 s on 16 vCPUs (AMD EPYC).", "a core hole of a slab in VASP, in PBEsol and then r²SCAN and then HSE06, 4 runs (128 atoms): 581 to 1,256 s each on 16 vCPUs (AMD EPYC, Intel Xeon)."]}